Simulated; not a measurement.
{"formula": "Sc4InC2Sb", "space_group": "P-6m2", "property": "plasma frequency and Fermi velocity", "method": {"name": "r²SCAN", "program": "The DFT code and BoltzTraP2 26.3.1", "known_error": "In our tests on 28 metals, its plasma frequencies missed the measured ones by 13% in the median and were mostly too high, most of all in the magnets Fe and FeSn, at 1.7 and 2.6 times the measured."}, "notes": ["BoltzTraP2 interpolated the bands from 700 irreducible k-points. The sums over the Fermi surface are at 300 K, without spin–orbit coupling. The plasma frequency is Drude's, unscreened. All electrons are taken to have one mean free path λ, which isn't calculated. Correlations that make electrons heavier are left out."], "values": {"plasma_frequency_eV": 4.25, "rms_fermi_velocity_1e5_m_per_s": 6.38, "resistivity_times_mean_free_path_1e-16_ohm_m2": 21.7, "lowest_plasma_frequency_eV": 0.38, "highest_plasma_frequency_eV": 5.2, "resistivity_times_mean_free_path_along_best_axis_1e-16_ohm_m2": 14.6, "resistivity_times_mean_free_path_along_worst_axis_1e-16_ohm_m2": 631}, "structure": {"cell": {"a": 3.384, "c": 14.747}, "sites": [["Sc", "2g", 0, 0, 0.3372], ["Sc", "2h", "1/3", "2/3", 0.1731], ["In", "1a", 0, 0, 0], ["C", "2i", "2/3", "1/3", 0.2579], ["Sb", "1d", "1/3", "2/3", 0.5]], "relaxed_in": "r²SCAN", "starting_structure": "a calculated one from the Open Quantum Materials Database"}, "ground_state": {"method": "r²SCAN", "program": "dft", "energy_above_hull_meV_per_atom": 12, "magnetic_order": "none"}, "notes_on_the_results": {"notes": ["The plasma frequency is 5.20 eV in the ab plane and 0.38 along c, with a root mean square of 4.25. On their own k-mesh, these sums have 0.31 states per eV and atom at the Fermi level.", "The resistivity times λ is 14.6 × 10⁻¹⁶ Ω m² in the ab plane and 631 along c, with a harmonic mean of 21.7."]}, "run_times": {"this_property": ["r²SCAN single point with band energies, 2 runs (8 atoms, 432 k-points): 21 s (bands at 72 k-points) and 27 s (bands at 120 k-points) on 4 vCPUs (AMD EPYC).", "r²SCAN single point with band energies, 5 runs (8 atoms, 432 k-points): from 9 s (bands at 300 k-points) to 17 s (bands at 700 k-points) on 16 vCPUs (AMD EPYC), summing to 70 s.", "BoltzTraP2, band interpolation and Boltzmann transport, 4 runs (8 atoms, 4 bands): from 8 s (72 irreducible k-points) to 13 s (700 irreducible k-points) on 4 vCPUs (AMD EPYC), summing to 38 s.", "Together these used 24 vCPU-minutes."]}}